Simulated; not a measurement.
{"formula": "Ba2FeScO6", "space_group": "Fm-3m", "property": "lattice thermal conductivity", "of": {"temperature_K": 600}, "method": {"name": "the phonons' Boltzmann equation with three-phonon, four-phonon and isotope scattering but none by spins, and wave-like tunnelling between branches, on forces from r²SCAN+U", "program": "The DFT code, phono3py 4.13 and FourPhonon 1.3, with our own scripts for the force constants", "known_error": "In our test of r²SCAN near 300 K on 44 crystals that are bonded in three dimensions, it lay typically 13% above single crystals' measured values and 50% above polycrystals', and one in ten was off by a factor of 2. None of those was a metal or a magnet, or held hydrogen."}, "notes": ["The crystal is taken as perfectly ordered, and any mixing of its elements on one kind of site, as in a solid solution, would usually lower the conductivity, and greatly if their masses differ widely.", "The conductivity is a mean over directions, for the perfect lattice as it is at 0 K, whether or not that survives to this temperature.", "The force constants were fitted to the forces in 26 randomly displaced supercells, with Born charges found by perturbation theory with PBEsol+U, on the crystal as relaxed in that, with a U of 3.5 eV on Fe.", "The strongest bonds set the cubic forces' share, which says little of a loosely held atom.", "The carriers' medians are weighted by the heat that each mode carries, and that of the free path needn't be the product of the other two. These medians follow whichever modes still carry the heat, so more scattering can raise them.", "Branches are counted from the lowest at each wavevector.", "The phonons' mesh has 729 wavevectors, and a listed mode's share of the heat is that of all its equivalent wavevectors together. The modes nearest Γ also stand for the longer waves that the mesh misses, so their shares, and those of the lowest frequencies, depend on the mesh.", "Tunnelling between branches is in the conductivity, and is left out of the shares of the heat and of the medians.", "The heat capacity and the diffusivity too are the vibrations' alone.", "Wavevectors q are in the reciprocal axes of the conventional cell.", "The remaining notes are on the crystal's structure and ground state.", "In our tests on oxides, the gap in r²SCAN with a U missed measured ones by 0.5 eV on average, and was about as often too wide as too narrow.", "r²SCAN+U can choose the wrong magnetic order, or give one to a crystal that really has none."], "caution": "The crystal's structure or ground state is in some doubt; see the notes after the results.", "values": {"conductivity_W_per_m_K": 4.1, "isotopically_pure_conductivity_W_per_m_K": 4.1, "conductivity_in_100_nm_grains_W_per_m_K": 3.2, "frequency_below_which_heat_is_carried_in_100_nm_grains_cm-1": {"50%": 86, "90%": 287}, "percent_of_heat_by_the_lowest_three_branches_in_100_nm_grains": 67, "lattice_thermal_diffusivity_mm2_per_s": 1.3, "isochoric_heat_capacity_MJ_per_m3_K": 3.06, "heat_carriers": {"median_free_path_nm": 24, "median_speed_km_per_s": 3.4, "median_lifetime_ps": 5.7, "percent_of_heat_capacity_that_carries_half_the_heat": 0.72}, "frequency_below_which_heat_is_carried_cm-1": {"50%": 74, "90%": 265}, "percent_of_heat_by_frequency_cm-1": {"0 to 50": 17, "50 to 100": 53, "100 to 150": 8, "150 to 200": 4, "200 to 250": 7, "250 to 300": 5, "300 to 350": 2, "over 350": 5}, "percent_of_heat_by_branch": {"1": 22, "2": 26, "3": 27, "4": 1, "5": 0, "6": 2, "7 to 30": 22}, "modes_that_carry_the_most_heat": [{"branch": 3, "at": "q = (1/9, 1/9, 1/9)", "equivalent_wavevectors": 8, "frequency_cm-1": 54, "speed_km_per_s": 6.4, "lifetime_ps": 15, "percent_of_heat": 10.6}, {"branch": 3, "at": "q = (1/3, 1/9, 1/9)", "equivalent_wavevectors": 24, "frequency_cm-1": 93, "speed_km_per_s": 4.7, "lifetime_ps": 5.5, "percent_of_heat": 4.7}, {"branch": 2, "at": "q = (2/9, 2/9, 0)", "equivalent_wavevectors": 12, "frequency_cm-1": 52, "speed_km_per_s": 3.6, "lifetime_ps": 16, "percent_of_heat": 4.4}, {"branch": 2, "at": "q = (1/3, 1/9, 1/9)", "equivalent_wavevectors": 24, "frequency_cm-1": 59, "speed_km_per_s": 3.4, "lifetime_ps": 10, "percent_of_heat": 4.3}, {"branch": 1, "at": "q = (2/9, 0, 0)", "equivalent_wavevectors": 6, "frequency_cm-1": 38, "speed_km_per_s": 3.9, "lifetime_ps": 23, "percent_of_heat": 4.3}, {"branch": 2, "at": "q = (2/9, 0, 0)", "equivalent_wavevectors": 6, "frequency_cm-1": 38, "speed_km_per_s": 3.9, "lifetime_ps": 23, "percent_of_heat": 4.3}, {"branch": 3, "at": "q = (2/9, 2/9, 0)", "equivalent_wavevectors": 12, "frequency_cm-1": 83, "speed_km_per_s": 5.3, "lifetime_ps": 7.1, "percent_of_heat": 4.2}, {"branch": 2, "at": "q = (1/9, 1/9, 1/9)", "equivalent_wavevectors": 8, "frequency_cm-1": 31, "speed_km_per_s": 3.7, "lifetime_ps": 16, "percent_of_heat": 3.7}], "heat_capacity_weighted_anharmonic_linewidth_percent_of_frequency": 3.9, "cubic_forces_at_classical_thermal_displacements_percent_of_harmonic": 21, "four_phonon_percent_of_heat_carrying_phonons_scattering": 11, "tunnelling_percent_of_conductivity": 11}, "structure": {"cell": {"a": 8.01}, "sites": [["Ba", "8c", 0.25, 0.25, 0.25], ["Fe", "4a", 0, 0, 0], ["Sc", "4b", 0.5, 0.5, 0.5], ["O", "24e", 0.2361, 0, 0]], "relaxed_in": "r²SCAN+U (U = 2.5 eV on Fe)", "starting_structure": "a calculated one from the Alexandria database"}, "ground_state": {"method": "r²SCAN+U", "program": "dft", "energy_above_hull_meV_per_atom": 10, "magnetic_order": "antiferromagnetic"}, "notes_on_the_results": {"notes": ["The forces are those of the antiferromagnetic state that was calculated, at 0 K. Its spins then have less symmetry than the crystal, so the fit averages the force constants over their domains, and misses the harmonic forces by 1.9%. Heat that the spins carry is left out, and so is their scattering of phonons. That scattering would lower the lattice's part, above all where the spins are disordered. In our test at 300 K, MnF₂, MnO and MnTe, and NiO and Fe₂O₃ with a U, came out at 0.7 to 1.4 times their measured conductivities, but Cr₂O₃ at 3.4 times.", "The conductivity would be 12% higher without four-phonon scattering, and unchanged in the relaxation-time approximation.", "Our own correction for the longest sound waves, which phono3py's mesh samples poorly, gives 14% of the conductivity.", "The grains' walls are taken to scatter every phonon. The conductivity in grains includes 0.45 W/(m K) of tunnelling, which was calculated again with the walls' scattering added to the modes' widths.", "Tunnelling isn't calculated again for the mean values without four-phonon scattering and with one isotope of each element, but is held at 0.45 W/(m K).", "By the fitted force constants, the lowest optical mode at Γ is 134 cm⁻¹, with 100% of its kinetic energy on Ba; and the lowest mode of the waves that double the cell, at L, is 103 cm⁻¹, moving the atoms mostly across the wavevector, with 88% of its kinetic energy on Ba. A mode can be low because its atoms are heavy, so these shares needn't show which atom is held most loosely.", "A separate calculation of its harmonic spectrum, by frozen waves, found no imaginary mode at its own wavevectors.", "The remaining notes are on the crystal's structure and ground state.", "In rougher runs, whose k-points may differ, another magnetic order lies only 0.3 meV per Fe above the one that is given, and has a gap in r²SCAN+U that is about 0.5 eV narrower."]}, "run_times": {"this_property": ["Drawing of randomly displaced supercells: 2 s on 4 vCPUs (AMD EPYC).", "r²SCAN+U single point, 30 runs (spin-polarised): from 17 s (60 atoms, 2×2×2 k-mesh) to 74 s (100 atoms, 12 k-points) on 16 vCPUs (AMD EPYC), summing to 20 min.", "PBEsol+U single point, 2 runs (20 atoms, spin-polarised): 9 s (32 k-points) and 28 s (196 k-points) on 4 vCPUs (AMD EPYC).", "PBEsol+U relaxation (20 atoms, 108 k-points, spin-polarised, 5 steps): 13 s on 16 vCPUs (AMD EPYC).", "PBEsol+U single point with band energies, 3 runs (20 atoms, 196 k-points, spin-polarised): from 15 s (bands at 20 k-points) to 17 s (bands at 47 k-points) on 16 vCPUs (AMD EPYC), summing to 47 s.", "PBEsol+U DFPT permittivity and Born charges with their ground state (20 atoms, 108 k-points, further k-points of its own for the field's response, spin-polarised): 2.6 min on 16 vCPUs (AMD EPYC).", "phono3py and FourPhonon, phonon Boltzmann transport with three-phonon scattering and randomly sampled four-phonon processes, after a fit of force constants to given forces (10 atoms, 729 three-phonon q-points): 52 s on 16 vCPUs (AMD EPYC).", "Together these used 6.7 vCPU-hours."]}}